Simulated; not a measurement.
{"formula": "BaAl2O4", "space_group": "P6_3", "property": "large polarons", "method": {"name": "r²SCAN, by Fröhlich's model and Feynman's solution of it, from the band masses, the Born charges and the vibrations at Γ", "program": "dft", "known_error": "In our tests on six simple semiconductors and halides, the electrons' coupling lay within 20% of the value that follows from measurements in five (listed by Devreese, arXiv:cond-mat/0004497) and was half of it in CuCl (whose measured phonon we took from memory), and holes, edges of d or f bands and compounds of Pb, Bi or Po weren't tested."}, "notes": ["Masses are in electron masses, at the polar phonons' energy from each band edge, and α is the Fröhlich coupling. The model leaves out short-range forces, which can trap a carrier whatever its α.", "The remaining notes are on the crystal's structure and ground state.", "The gap in r²SCAN is typically 20 to 30% too narrow, by our tests."], "values": {"electron_frohlich_coupling": 3.4, "electron_polaron_binding_meV": 151, "electron_polaron_mass_m_e": 0.98, "hole_frohlich_coupling": 12.7, "hole_polaron_binding_meV": null, "hole_polaron_mass_m_e": null, "mean_longitudinal_polar_phonon_meV": 42}, "structure": {"cell": {"a": 10.458, "c": 8.789}, "sites": [["Ba", "2a", 0, 0, 0], ["Ba", "6c", 0.0077, 0.5009, 0.0121], ["Al", "2b", "1/3", "2/3", 0.2018], ["Al", "2b", "1/3", "2/3", 0.8009], ["Al", "6c", 0.1539, 0.3281, 0.7048], ["Al", "6c", 0.1552, 0.3311, 0.3181], ["O", "2b", "1/3", "2/3", 1.0013], ["O", "6c", -0.0031, 0.8197, 0.7342], ["O", "6c", -0.0004, 0.3136, 0.8006], ["O", "6c", 0.1112, 0.3212, 0.5114], ["O", "6c", 0.1818, 0.6846, 0.7439], ["O", "6c", 0.1792, 0.5009, 0.2565]], "relaxed_in": "r²SCAN", "starting_structure": "a measured one from the Crystallography Open Database"}, "ground_state": {"method": "r²SCAN", "program": "dft", "energy_above_hull_meV_per_atom": 0, "magnetic_order": "none"}, "notes_on_the_results": {"notes": ["ε∞ is 2.86 and ε₀ is 10.8, and 1/ε∞ − 1/ε₀, as a mean over directions, is 0.257. The longitudinal polar modes that screen most lie between 16 and 116 meV. One mean stands for them only roughly.", "Electrons, at Γ: the conductivity mass is 0.46, and α uses ⟨√m⟩² = 0.46. Summed over the polar modes, α is 3.40, and with a mean phonon of 42 meV the length √(ħ/2mω) is 14.0 Å. The polaron is bound by 151 meV, and its mass is 0.98.", "Holes, at K: the conductivity mass is 5.4, and α uses ⟨√m⟩² = 6.3. Summed over the polar modes, α is 12.72, and with a mean phonon of 42 meV the length √(ħ/2mω) is 3.8 Å. The polaron is bound by 840 meV, and its mass is 3300. With the band's anisotropy, the coupling adds to the polaron's mass, to first order, as α = 17.81 would in a round band. By direction and band, the masses run from about 1.9 to 19 or more, so one mass stands for them only roughly. The polaron's binding and mass count as no value, since so strongly coupled a carrier may well trap itself and hop, which a large polaron's model doesn't describe.", "Each band within 0.12 eV of an edge is calculated out to 0.4 Å⁻¹ from it, and interpolated smoothly between the calculated directions. The conductivity mass is from the carriers' mean squared speed in those bands, by Boltzmann's weights. Their kT is set to two fifths of the phonons' energy, so that a parabolic band's current would be carried at that energy.", "For the coupling and the range of masses, a band is taken as a parabola in each direction, which understates α and the polaron's mass where it flattens further out. Where it doesn't reach the phonons' energy, the parabola is fitted where it comes nearest to that, and is rough. In the coupling, a split-off band counts by its Boltzmann factor at 300 K, or is left out if it's over 0.04 eV away and flat in some direction. A polaron's mass is the conductivity mass times the factor that Feynman's whole solution gives for the ellipsoid that best fits its band."]}, "run_times": {"this_property": ["r²SCAN DFPT Γ-point phonons, permittivity and Born charges with their ground state (56 atoms, 3×3×3 k-mesh, further k-points of its own for the field's response): 6.1 min on 16 vCPUs (AMD EPYC).", "r²SCAN single point with band energies, 3 runs (56 atoms, 3×3×3 k-mesh): from 17 s (bands at 1 k-point) to 72 s (bands at 71 k-points) on 16 vCPUs (AMD EPYC), summing to 2.5 min.", "Together these used 2.3 vCPU-hours."]}}